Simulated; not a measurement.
{"formula": "AuAl2", "space_group": "Fm-3m", "property": "dilute substitutional solute", "of": {"solute": "Sr"}, "method": {"name": "r²SCAN supercell, relaxed in a fixed cell and corrected for its strain", "program": "dft", "known_error": "In pure non-magnetic metals, plain r²SCAN missed 22 measured heats of solution by 0.13 eV on average and up to 0.5, 32 changes of volume by 0.6 Å³ and up to 3.8, with transition metals' the worst, and 18 bindings with a vacancy by 0.07 eV and up to 0.2, and all three heats at saturation were 0.3 to 0.7 eV too high; no compound was checked."}, "notes": ["One atom of Sr took the place of one of Al or Au in a supercell of 48 atoms that repeats every 10.4 Å, and the atoms were relaxed in the fixed cell. Each of two unlike sites was calculated.", "No site between the atoms was calculated. Each relaxation kept its starting symmetry, so a lower form with less would have been missed. Zero-point motion and the entropy of vibrations are left out.", "In a compound the vacancy that binds most strongly may be a rare one, and the commonest may bind much less, or be repelled.", "The values leave out spin–orbit coupling."], "caution": "Some of these results are doubtful; see the notes after them.", "structure": {"cell": {"a": 6.01}, "sites": [["Au", "4a", 0, 0, 0], ["Al", "8c", 0.25, 0.25, 0.25]], "relaxed_in": "r²SCAN", "starting_structure": "a measured one from the Crystallography Open Database"}, "values": {"replaces": "Al", "heat_of_solution_from_its_element_eV": 1.28, "chemical_potential_of_the_replaced_atom_for_that_heat_from_its_element_eV": -0.63, "heat_of_solution_at_saturation_eV": 2.84, "change_of_volume_Å3_per_solute_atom": 23.2, "strongest_binding_with_a_neighbouring_vacancy_eV": 1.32, "that_vacancy_is_of": "Al"}, "ground_state": {"method": "r²SCAN", "program": "dft", "energy_above_hull_meV_per_atom": 0, "magnetic_order": "none"}, "notes_on_the_results": {"notes": ["Its heat of solution on Al is 1.28 eV, counted from fcc Sr (space group Fm-3m, ferromagnetic in r²SCAN, unlike the real metal; the moments lower it by about 8 meV per atom). That is for the growth of the host that favours the solute most, with a chemical potential, counted from the element at 0 K, of −0.63 eV for Al, in equilibrium with solid Au₇Al₄ from our own calculations. It would be 3.71 eV on Au, in the growth that favours each. At saturation the heat on Al is 2.84 eV, with chemical potentials, counted from the elements at 0 K, of −1.09 eV for Sr and −0.16 eV for Al, in equilibrium with solid SrAuAl₃ (structure by analogy) and solid Sr₄Au₉Al₁₃ (structure by analogy). The higher that is, the less dissolves.", "Relaxing moves the nearest atoms: 4 Au by 0.21 Å outwards on average; 6 Al by 0.12 Å outwards on average. By the cell's stress and the host's bulk modulus, each atom of Sr would swell the crystal by 23.2 Å³, or 128% of a mean atom's volume. For the fixed cell's strain, 0.15 eV has been taken off its energy there. For so large a misfit, larger cells changed the heats by up to 0.2 eV in our tests. No moment was put on the solute.", "Its binding energy with a vacancy of Al at 3.01 Å is 1.32 eV, so they attract. There the Sr moves 1.50 Å towards the empty site, which is 50% of the way. With other neighbours it is 1.27 eV for Au at 2.60 Å. Each is counted from the solute and the vacancy in cells of their own, with every cell corrected for its strain."]}, "run_times": {"this_property": ["Choice of a supercell: 4 s on 16 vCPUs (Intel Xeon).", "r²SCAN single point, 3 runs (3 atoms, 3,456 k-points): 5 to 6 s each on 4 vCPUs (AMD EPYC), summing to 17 s.", "r²SCAN single point, 6 runs (6×6×6 k-mesh): from 22 s (48 atoms) to 91 s (47 atoms) on 16 vCPUs (AMD EPYC), summing to 4.2 min.", "r²SCAN relaxation in a fixed cell, 12 runs (3×3×3 k-mesh): from 10 s (48 atoms, 6 steps) to 57 s (47 atoms, 10 steps) on 16 vCPUs (AMD EPYC), summing to 4.4 min.", "Together these used 2.3 vCPU-hours.", "Its runs, timed or not, include those on the perfect crystal, but not any shared ones behind its elements' energies and its competing phases."]}}